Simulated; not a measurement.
{"formula": "CaPt4Ge2", "space_group": "P4_2/mnm", "property": "plasma frequency and Fermi velocity", "method": {"name": "r²SCAN", "program": "The DFT code and BoltzTraP2 26.3.1", "known_error": "In our tests on 28 metals, its plasma frequencies missed the measured ones by 13% in the median and were mostly too high, most of all in the magnets Fe and FeSn, at 1.7 and 2.6 times the measured."}, "notes": ["BoltzTraP2 interpolated the bands from 576 irreducible k-points. The sums over the Fermi surface are at 300 K, without spin–orbit coupling. The plasma frequency is Drude's, unscreened. All electrons are taken to have one mean free path λ, which isn't calculated. Correlations that make electrons heavier are left out."], "values": {"plasma_frequency_eV": 3.83, "rms_fermi_velocity_1e5_m_per_s": 4.77, "resistivity_times_mean_free_path_1e-16_ohm_m2": 17.5, "lowest_plasma_frequency_eV": 2.98, "highest_plasma_frequency_eV": 5.13, "resistivity_times_mean_free_path_along_best_axis_1e-16_ohm_m2": 10.8, "resistivity_times_mean_free_path_along_worst_axis_1e-16_ohm_m2": 25.3}, "structure": {"cell": {"a": 7.854, "c": 3.916}, "sites": [["Ca", "2a", 0, 0, 0], ["Pt", "8i", 0.1737, 0.5761, 0], ["Ge", "4f", 0.2733, 0.2733, 0]], "relaxed_in": "r²SCAN", "starting_structure": "a calculated one from the Alexandria database"}, "ground_state": {"method": "r²SCAN", "program": "dft", "energy_above_hull_meV_per_atom": 12, "magnetic_order": "none"}, "notes_on_the_results": {"notes": ["The plasma frequency is 2.98 eV in the ab plane and 5.13 along c, with a root mean square of 3.83. On their own k-mesh, these sums have 0.43 states per eV and atom at the Fermi level.", "The resistivity times λ is 25.3 × 10⁻¹⁶ Ω m² in the ab plane and 10.8 along c, with a harmonic mean of 17.5."]}, "run_times": {"this_property": ["r²SCAN single point with band energies (14 atoms, 180 k-points, bands at 42 k-points): 29 s on 4 vCPUs (AMD EPYC).", "r²SCAN single point with band energies, 6 runs (14 atoms, 180 k-points): from 18 s (bands at 236 k-points) to 29 s (bands at 576 k-points) on 16 vCPUs (AMD EPYC), summing to 2.4 min.", "BoltzTraP2, band interpolation and Boltzmann transport, 4 runs (14 atoms, 7 bands): from 5 s (42 irreducible k-points) to 8 s (576 irreducible k-points) on 4 vCPUs (AMD EPYC), summing to 24 s.", "Together these used 42 vCPU-minutes."]}}